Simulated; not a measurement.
{"formula": "AgCu2PSe4", "space_group": "I-42m", "property": "point defect", "of": {"defect": "interstitial Cu"}, "method": {"name": "HSE06 supercell at one k-point, with the atoms held where r²SCAN left them after a search in PBEsol, and corrected for its size", "program": "VASP 6.6.1, with our DFT code for the band gap and the permittivities, and pydefect 0.10.1 for the correction", "known_error": "This sort of defect wasn't checked systematically, but donors' levels deeper than 0.1 eV were 0.3 eV from measured ones on average, and anion vacancies' 0.5 eV."}, "notes": ["Only its likeliest places were calculated, so a lower one may have been missed. Only the nearest neighbours are listed, so longer bonds may be left out.", "A shallow level's depth isn't the hybrid's own, since the model takes its mass and permittivity from the study in r²SCAN.", "The remaining notes are on the crystal's structure and ground state.", "r²SCAN puts Cu's and Ag's filled d levels too high, so such a compound's gap is typically 0.6 to 1.1 eV too narrow, and can close."], "caution": "Some of these results are doubtful; see the notes after them.", "values": {"host_band_gap_eV": 1.25, "stable_charges": [1, 0], "transition_levels": [{"charges": "+1/0", "above_valence_band_eV": 1.24, "below_conduction_band_eV": 0.01, "kind": "shallow donor"}]}, "structure": {"cell": {"a": 5.788, "c": 10.389}, "sites": [["Ag", "2a", 0, 0, 0], ["Cu", "4d", 0, 0.5, 0.25], ["P", "2b", 0, 0, 0.5], ["Se", "8i", 0.2214, 0.2214, 0.3693]], "relaxed_in": "r²SCAN", "starting_structure": "a calculated one from the Alexandria database"}, "ground_state": {"method": "r²SCAN", "program": "our DFT code", "energy_above_hull_meV_per_atom": 0, "magnetic_order": "none"}, "notes_on_the_results": {"notes": ["Charges from +3 to −1 were calculated, in a supercell of 48 atoms whose images lie 10.5 Å apart. There, at one mean-value k-point, away from Γ, VASP relaxed ten defect structures with PBEsol, and then, with r²SCAN, the best at each charge that the defect held. A relaxation stops, often at its first step in the second functional, once it is predicted to gain under 4 meV more in the first or 8 meV in the second, and that gain is counted. One that runs out of steps may have up to 50 meV left. The size correction (after Kumagai and Oba) uses a static permittivity of 12.1 to 12.3 by axis, from our DFT code's perturbation theory with r²SCAN. That functional gives this crystal a direct gap of only 0.53 eV, so the permittivity is a rough one, from a coarse k-mesh that avoids the points of high symmetry.", "VASP then ran HSE06 on three of the defect's structures and on the perfect cell, with the atoms held. Those are the states that were stable in r²SCAN or might become so, and the hybrid hasn't tested any other charge. The valence-band top is the perfect cell's highest level, moved by r²SCAN's step from its k-point to the true top, and the gap of 1.3 eV is HSE06's by our DFT code.", "As the Fermi level rises through the gap, the defect's charge goes from +1 to 0. (+1/0) is shallow: no deeper state of its electron was found, and a hydrogen-like model with a calculated band mass of 0.13 free-electron masses binds it by roughly 0.012 eV. No negative state was found to be stable in the gap (though the crossing (+1/−1) lies only 0.01 eV inside the conduction band).", "Counting from the valence-band top, the study from r²SCAN's energies, in the same gap, has (+1/−1) at 1.03 eV.", "At a charge of +1, it has 4 Se at 2.53 Å, 2 Cu at 2.59 Å, 2 Ag at 2.80 to 2.84 Å and 2 P at 3.03 Å.", "At a charge of −1 at least one starting structure didn't settle, or rearranged the whole cell, and is left out. Where Cu has a partly filled d or f shell, its levels are less sure, since its structures and spins are r²SCAN's, and a hybrid too can misplace such a shell."]}, "run_times": {"this_property": ["Our DFT code, r²SCAN single point (8 atoms, 75 k-points): 7 s on 4 vCPUs (AMD EPYC).", "Our DFT code, HSE06 single point with band energies (8 atoms, 5×5×5 k-mesh, bands at 4 k-points): 80 s on 16 vCPUs (AMD EPYC).", "Our DFT code, r²SCAN single point with band energies (8 atoms, 5×5×5 k-mesh, bands at 4 k-points): 10 s on 4 vCPUs (AMD EPYC).", "Our DFT code, r²SCAN DFPT permittivity and Born charges with their ground state (8 atoms, 75 k-points): 11 min on 4 vCPUs (AMD EPYC).", "Our DFT code, r²SCAN DFPT Γ-point phonons with their ground state (8 atoms, 75 k-points): 11 min on 16 vCPUs (AMD EPYC).", "pydefect, finite-size charge corrections, 12 runs: 2 to 3 s each on 4 vCPUs, summing to 27 s.", "Its runs, timed or not, include those on the perfect crystal, and the semilocal search for the defect's structures."]}}